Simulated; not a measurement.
{"formula": "UCu5Sn", "space_group": "P6_3/mmc", "property": "magnetic ground state among collinear orders", "method": {"name": "r²SCAN", "program": "dft", "known_error": "On compounds of Ce, Yb and the actinides in our tests, it told rightly whether a magnet has a net moment or is an antiferromagnet in 29 of 41, and gave moments to 30 of 43 that have no magnetic order. Its competing phases and elements may have used any of our builds. Put on one zero, their energies agreed within 0.13 meV per atom in nine of ten, but about one magnetic run in fifty ended in another state."}, "notes": ["The moments are spins alone, and a site's is that within a sphere whose radius is about 0.4 of its atom's shortest bond.", "A label such as U1 counts that element's sites, in the structure's order.", "The values with spin–orbit coupling rest on a further run, with no atom moved and the spins started along c. All the others leave it out. A small change in an actinide's spin doesn't show that the coupling matters little.", "A partly filled 5f shell has several states in r²SCAN, and a calculation can end in one that is up to 0.1 eV per atom above the lowest, with another gap and another ranking of the magnetic orders. In our tests, r²SCAN's volumes for metals with moments on uranium ran from 4% too small to 7% too large.", "The moments on uranium are the spins alone, without the orbital moment, which opposes the spin and is usually as large or larger. The real moments on uranium, and their order, may be quite different, and in many such metals they vanish.", "DFT can miss strong correlation in the 5f bands of uranium, so the real states at the Fermi level may be quite different.", "r²SCAN can give a metal moments that are too large, or that the real one lacks, and can choose the wrong order."], "caution": "Some of these results are doubtful; see the notes after them.", "structure": {"cell": {"a": 4.961, "c": 20.306}, "sites": [["U", "2a", 0, 0, 0], ["U", "2c", "1/3", "2/3", 0.25], ["Cu", "2b", 0, 0, 0.25], ["Cu", "2d", "1/3", "2/3", 0.75], ["Cu", "4f", "1/3", "2/3", 0.5453], ["Cu", "12k", 0.1663, 0.3326, 0.6479], ["Sn", "4f", "1/3", "2/3", 0.0845]], "relaxed_in": "r²SCAN", "starting_structure": "a calculated one from the Materials Project"}, "values": {"magnetic_order": "antiferromagnetic", "kind_of_order_is_decided_in_this_method": true, "net_moment_μB_per_formula_unit": 0.0, "site_moments_μB": {"U1": [2.51, -2.51], "U2": [2.25, -2.25]}, "with_spin_orbit": {"sizes_of_spin_moments_μB": {"U": {"from": 2.02, "to": 2.33}}}, "without_it_on_the_same_k_points": {"sizes_of_spin_moments_μB": {"U": {"from": 2.24, "to": 2.53}}}, "list_of_orders": [{"order": "the ground state's order (spins opposed in 2/3 of the U1–U1 pairs at 4.96 Å and half of the U1–U2 pairs at 5.83 Å)", "energy_meV_per_magnetic_atom": -6.9}, {"order": "spins opposed in 2/3 of the U1–U1 pairs at 4.96 Å and 2/3 of the U1–U2 pairs at 5.83 Å", "energy_meV_per_magnetic_atom": -3.4}, {"order": "spins opposed in none of the U1–U1 pairs at 4.96 Å and half of the U1–U2 pairs at 5.83 Å", "energy_meV_per_magnetic_atom": -3.2}, {"order": "parallel spins", "energy_meV_per_magnetic_atom": 0}]}, "measured": ["The measured magnetic order is ferrimagnetic, in ferromagnetic planes that alternate along c, at 1.4 K, by neutron diffraction, on a powder (Tran et al., Journal of Physics: Condensed Matter, 2000).", "The measured ordered moment of its U atoms is 2.14 μB, the larger of two uranium sites' moments, at 1.4 K, by neutron diffraction, on a powder (Tran et al., Journal of Physics: Condensed Matter, 2000). In U the orbital moment opposes the spin and is often the larger, so the measured moment can't be compared with a calculated spin, and any nearness of the two is chance.", "A real order can be non-collinear, or repeat over a longer distance than any of the few arrangements that are calculated.", "An ordered moment that is measured by neutrons includes the orbital part, and in an antiferromagnet is lowered by zero-point fluctuations of the spins, while a calculated one is the spin within a sphere."], "ground_state": {"method": "r²SCAN", "program": "dft", "energy_above_hull_meV_per_atom": 0}, "notes_on_the_results": {"notes": ["By their coarse meshes of k-points, the list's energies can be several meV off.", "Spins are opposed in 2/3 of the U1–U1 pairs at 4.96 Å and in 2/3 of the U2–U2 pairs at 4.96 Å.", "This is the lowest state found from seven collinear starts. The list's distances and energies, per U, are from rougher runs with fewer k-points, on the structure relaxed from parallel spins. With the two compared states relaxed and with the full k-points, this state lies 7.9 meV per U below parallel spins. The list leaves out further states, from +3.3 up.", "In its magnetic order, a distortion strains the crystal by up to 0.3%, which is averaged out in the structure that is given."]}}